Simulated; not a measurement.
{"title": "A matched pair for the selective deposition of HfO₂: Hf(MeCp)₂Me(OMe), with no inhibitor, on Cu(111) and on H-terminated cristobalite", "precursor": "Hf(MeCp)₂Me(OMe) [methoxo(methyl)bis(methylcyclopentadienyl)hafnium]", "series": ["Selective deposition: each precursor, with no inhibitor, on two surfaces. The first is bare Cu(111), and the second is α-cristobalite SiO₂(101) with 4.9 Si–H per nm²", "Selective deposition: Hf(MeCp)₂Me(OMe) [methoxo(methyl)bis(methylcyclopentadienyl)hafnium], with no inhibitor, on two surfaces. The first is bare Cu(111), and the second is each member in turn"], "method": "Plane-wave PAW DFT, on periodic slabs. Learned potentials quenched any glass and proposed the poses and paths, and r²SCAN+rVV10 refined the lowest, so it gives the structures, bond lengths and charges. The other functionals' energies are single points on those structures, with hybrids only where the slab has a gap. A lower pose or path may exist, and only a few sorts of first reaction were searched.", "known_errors": "Such calculations failed our test of whether they predict a measured selectivity. A kinetic rule, which we fixed beforehand, turned their energies into a call of growth on one surface, on the other, or with no selectivity. It was right for 22 of 50 published cases (44%), where always saying “no selectivity” is right for 25. Of the 25 selective cases it got 6 and had 3 backwards, and it called 9 of the other 25 selective. Where all the functionals agreed it was right for 19 of 38. On 24 further cases it got 11, as does that same guess. This tests the slabs, the energies and that rule together, and says nothing of any one energy's accuracy. The simpler comparisons of rates that are given here weren't tested themselves, and neither they nor the methods' agreement should be read as a forecast of whether or where a film grows. Each surface is one small, ideal patch, which is taken to stay as it is. A rate is that of the most reactive site that was found, however scarce, so a face with few such sites can seem as reactive as one with many. Steps, grain boundaries, dirt, later reactions, the precursor's decomposition in the gas and the growth of nuclei are left out, so a ratio of first steps' rates isn't a film's selectivity. This method's transition states missed our check against measurements: r²SCAN+rVV10 put 18 of 19, mostly of small molecules on silicon and metals, lower against the gas than experiments do, and was off by 0.38 eV on average (76% of their mean size, or 3.7 decades in a rate at 250 °C), and rev-vdW-DF2 by 0.30 eV (59%). A second check judged r²SCAN+rVV10's mean errors by pass marks that we fixed beforehand. Its measurements are mostly of small molecules, and its desorptions mostly of weakly bound ones, near 200 K. The 55 free-energy barriers to desorption from metals were 22% off, mostly too high, which passes, but is no better than guessing one value for all (rev-vdW-DF2 was 30% off, mostly too low, and misses). Without Au and Ag r²SCAN+rVV10's error is 32%, which would miss. The 31 on bare oxides and graphite were 18% off, which passes (rev-vdW-DF2 was 29% off, and misses). The 20 prefactors of desorption were 1.5 decades off, mostly too high, which only just passes, but is no better than guessing one value for all. The 16 free-energy barriers to a first reaction on metals were 26% off, mostly too low, which misses (rev-vdW-DF2 was 26% off, mostly too low, and misses). The 14 free-energy barriers to a layer's decomposition on metals were 51% off, mostly too high, which misses, and is no better than guessing one value for all (rev-vdW-DF2 was 50% off, and misses). The worst was four times too high, in a perfect layer that left its fragments no free site, and 3 more layers gave no value. The 10 chances that a precursor reacts at a collision were 4.2 decades off, too high in 8, which misses, and is no better than guessing one value for all (rev-vdW-DF2 was 4.0 decades off, too high in 8, and misses). About half of those references are our estimates from the dose that saturates a face, whereas the calculation is for its best site. The 12 chances that H₂ or CH₄ reacts at a collision with a metal were 1.6 decades off, too high in 12, which passes (rev-vdW-DF2 was 1.0 decades off, too high in 10, and passes). The 43 full layers' densities were 27% off, which misses. On metals the outcome was right for 42 of 43 molecules that react on heating, and 18 of 27 that leave whole, which misses. Another 5 of its slowest cases hadn't ended. No rate was checked for a precursor of Mo, Ru or Hf, on a native oxide, or for any precursor on a layer.", "definitions": "Energies are electronic ones, in eV, with no zero-point term. A binding energy, a top and a reaction energy count from the surface and the molecule apart, and are negative where they lie lower. A reaction's top is its highest saddle, or what stands in for one, and its products may lie higher still. Its barrier is that top above the whole molecule's bound state, as it's given. No barrier was searched between that state and the gas or a path's start, so the desorption barrier is taken as the binding's size. A reaction's values are those of the site where its path was followed, and its product may lie lower at another. A table of the fastest reaction's rates takes each method's own fastest at each temperature. A star marks what is bound to the surface, and ·H a molecule or ligand that has taken up a hydrogen.", "rates": {"about": "Rates are by transition-state theory, from each named method's energies on r²SCAN+rVV10's structures, with a value for each temperature. The spread is the range of the methods' logarithms. rev-vdW-DF2 and optB88-vdW are close kin, so their agreement shows little. Gases are ideal, with their translation, rigid rotation, symmetry number and spin. Calculated vibrations are r²SCAN+rVV10's harmonic ones, of the whole molecule and of the surface's light atoms that it engages. A small imaginary one counts as real, and any under 50 cm⁻¹ is raised to that. Estimated vibrations come from a rule of ours, which turns a gas's rigid motions into soft vibrations and is fitted to calculated ones, so their prefactors are only typical ones. On 919 calculated states, most of them outside that fit, it misses the free energy's thermal part by 12% on average (about 13-fold in a rate at 280 °C), and by far more with bulky ligands, so it's shifted to match a like calculated state where there is one. Every site is taken to cover 0.2 nm², to match the calculated one, to ignore its neighbours and to trap each molecule that strikes it while it's empty. Desorption follows from that by detailed balance. “At once” marks a constant over kT/h, about 10¹³ s⁻¹, where this theory fails and no spread is given. A reaction's rate is how fast an unreacted site is converted for good, if that were its only reaction. A product can fall back until its by-product leaves, or until a further step uses it up, which is assumed to take a second. Only the time that a site spends unreacted is counted, so a rate can exceed that step's. An H atom that splits off an arriving molecule on a metal is assumed not to return. The rate includes the wait for a molecule, so it can't exceed the collisions, and methods that all reach that limit may still differ on the barrier. Tunnelling, other conformers and a weakly bound molecule's free gliding are left out, so the spread isn't the whole error. These are single steps on an ideal face, and not rates of growth.", "celsius": [150, 250, 350], "pressures_Pa": {"precursor": 10}}, "surfaces": {"Cu(111)": {"is": "bare Cu(111)", "work_function_eV": {"r²SCAN+rVV10": 4.94}}, "H-terminated cristobalite": {"is": "α-cristobalite SiO₂(101) with 4.9 Si–H per nm²", "slab's_band_edges_from_the_vacuum_eV": {"r²SCAN+rVV10": {"highest_filled": -8.14, "lowest_empty": -0.74}, "HSE06-D3(BJ)": {"highest_filled": -8.93, "lowest_empty": -0.38}}}}, "precursor_on_the_clean_surfaces": {"Cu(111)": {"cell": "1.48 nm², 108 atoms before the gas, 3×3 k-points and 540 eV", "whole_molecule": {"held_by": "no bond or hydrogen bond, going by distances", "shortest_distances_Å": {"its H to the face's Cu": 1.98}, "bader_charge_of_the_bound_molecule_e": 0.03, "binding_energy_eV": {"r²SCAN+rVV10": -1.19, "rev-vdW-DF2": -0.87, "optB88-vdW": -1.08, "spread": "0.32 eV (27%)"}, "vibrations": "calculated", "desorption": {"log10_prefactor_per_second_at_250_C": 18.1, "log10_rate_constant_per_second": {"r²SCAN+rVV10": [4.6, 7.2, 9.0], "rev-vdW-DF2": [8.3, 10.2, 11.5], "optB88-vdW": [5.9, 8.3, 9.8], "spread": [3.7, 3.0, 2.5]}}}, "fastest_reaction_by_r²SCAN+rVV10_at_250_C": {"equation": "Hf(MeCp)₂Me(OMe) → C₁₄H₁₉HfO* + H*, by C–H scission", "doubts": ["Some of these results are doubtful; see the notes after them."], "sort": "scission of one of its C–H bonds", "lengths_at_its_top_Å": {"C–H, parting": 1.7}, "bader_charge_of_the_gas's_atoms_at_its_end_e": -0.62, "barrier_eV": {"r²SCAN+rVV10": 1.13, "rev-vdW-DF2": 1.34, "optB88-vdW": 1.42, "spread": "0.29 eV (26%)"}, "reaction_energy_eV": {"r²SCAN+rVV10": -1.23, "rev-vdW-DF2": -0.53, "optB88-vdW": -0.6, "spread": "0.70 eV (57%)"}, "vibrations": "calculated", "log10_prefactor_per_second_at_250_C": 10.9, "notes_on_the_results": {"doubts": ["By r²SCAN+rVV10 at 250 °C its H could return within a second, so its rate holds only if that H is carried off.", "Its reaction energy is that of a lower form of the product, to which no way was calculated."]}}, "log10_rate_of_the_fastest_reaction_per_site_per_second": {"r²SCAN+rVV10": [-1.3, -1.9, -2.1], "rev-vdW-DF2": [-7.6, -6.8, -6.2], "optB88-vdW": [-6.1, -5.6, -5.2], "spread": [6.3, 4.9, 4.1]}, "other_reactions": [{"equation": "Hf(MeCp)₂Me(OMe) → Hf(MeCp)₂(OMe)* + Me*", "doubts": ["Some of these results are doubtful; see the notes after them."], "r²SCAN+rVV10": {"reaction_energy_eV": -1.2}, "notes_on_the_results": {"doubts": ["Its top is a constrained structure, and no saddle.", "At 250 °C its product mostly falls back."]}}]}, "H-terminated cristobalite": {"cell": "1.63 nm², 104 atoms before the gas, 1×1 k-points and 540 eV", "whole_molecule": {"held_by": "no bond or hydrogen bond, going by distances", "shortest_distances_Å": {"its H to the face's O": 2.36}, "bader_charge_of_the_bound_molecule_e": -0.01, "binding_energy_eV": {"r²SCAN+rVV10": -0.6, "rev-vdW-DF2": -0.56, "optB88-vdW": -0.84, "HSE06-D3(BJ)": -0.79, "ωB97M-V": -0.72, "spread": "0.28 eV (47%)"}, "vibrations": "calculated", "desorption": {"log10_rate_constant_per_second": {"r²SCAN+rVV10": [12.3, "at once", "at once"], "rev-vdW-DF2": [12.8, "at once", "at once"], "optB88-vdW": [9.5, 11.1, 12.3], "HSE06-D3(BJ)": [10.1, 11.7, 12.7], "ωB97M-V": [10.9, 12.3, "at once"], "spread": [3.3, null, null]}}}, "fastest_reaction_by_r²SCAN+rVV10_at_250_C": {"equation": "Si–H* + Hf(MeCp)₂Me(OMe) → Si–OMe* + HfH(MeCp)₂Me", "doubts": ["Some of these results are doubtful; see the notes after them."], "sort": "a swap of its OMe for the hydrogen of the face's Si–H", "lengths_at_its_top_Å": {"Si–H, parting": 1.49, "Si–O, forming": 2.04, "Hf–H, forming": 2.39}, "barrier_eV": {"r²SCAN+rVV10": 1.08, "rev-vdW-DF2": 1.21, "optB88-vdW": 1.2, "HSE06-D3(BJ)": 1.12, "ωB97M-V": 1.04, "spread": "0.17 eV (16%)"}, "reaction_energy_with_the_by_product_in_the_gas_eV": {"r²SCAN+rVV10": 0.28, "rev-vdW-DF2": 0.36, "optB88-vdW": 0.36, "HSE06-D3(BJ)": 0.21, "ωB97M-V": 0.21, "spread": "0.15 eV (54%)"}, "desorption_barrier_of_the_by_product_eV": {"r²SCAN+rVV10": 0.52, "rev-vdW-DF2": 0.48, "optB88-vdW": 0.77, "HSE06-D3(BJ)": 0.71, "ωB97M-V": 0.65, "spread": "0.29 eV (56%)"}, "vibrations": "calculated", "log10_prefactor_per_second_at_250_C": 10.0, "notes_on_the_results": {"doubts": ["Another proposed path, which might be lower, came to nothing in DFT."]}}, "log10_rate_of_the_fastest_reaction_per_site_per_second": {"r²SCAN+rVV10": [-11.3, -10.0, -9.1], "rev-vdW-DF2": [-13.4, -11.7, -10.5], "optB88-vdW": [-9.9, -8.9, -8.1], "HSE06-D3(BJ)": [-9.7, -8.7, -8.0], "ωB97M-V": [-9.4, -8.5, -7.8], "spread": [4.0, 3.2, 2.7]}, "other_reactions": [{"equation": "Si–H* + Hf(MeCp)₂Me(OMe) → Si–Hf(MeCp)₂(OMe)* + CH₄", "r²SCAN+rVV10": {"reaction_energy_with_the_by_product_in_the_gas_eV": -0.79}}]}}, "comparison": {"about": "These are calculated steps on ideal slabs, and no forecast of whether or where a film grows, even where the methods agree. A rule that we built on such steps called 22 of 50 published cases of selective deposition rightly (44%), where always saying “no selectivity” gets 25. What follows comes from the same states as the rates above. The precursor's uptake is how often an empty site gains it for at least a second. Where the bound molecule stays that long, every collision is assumed to count, less any that a calculated saddle before that state turns back. Otherwise it's the collisions times the chance of its likeliest reaction that leaves its central atom there. It has a range where a product can fall back or carry that atom off, or where the whole molecule, if it ignored its neighbours, would fill most sites but leaves within a second, as the further step that uses that state up takes a second or no time. Where r²SCAN+rVV10 has a by-product leave within that second, its calculated exit is the further step, and gives no range.", "log10_of_the_precursor's_uptake_on_Cu(111)_over_that_on_H-terminated cristobalite": {"r²SCAN+rVV10": ["10.2 to 22.7", "8.2 to 19.1", "7.0 to 16.2"], "rev-vdW-DF2": ["5.8 to 19.5", "4.9 to 16.0", "4.3 to 13.6"], "optB88-vdW": ["3.8 to 18.6", "3.2 to 15.2", "2.9 to 12.9"], "spread": [6.4, 5.0, 4.1]}, "at_250_C": "By r²SCAN+rVV10, on Cu(111) the precursor is taken up by reacting (Hf(MeCp)₂Me(OMe) → C₁₄H₁₉HfO* + H*, by C–H scission), at about 10^-2 s⁻¹, or at very roughly 10^3 s⁻¹ if the product of another path (Hf(MeCp)₂Me(OMe) → Hf(MeCp)₂(OMe)* + Me*), which can fall back, is used up at once. On Cu(111) that holds only if the H that it loses doesn't return. On H-terminated cristobalite the precursor is taken up by reacting (Si–H* + Hf(MeCp)₂Me(OMe) → Si–Hf(MeCp)₂(OMe)* + CH₄), at under 10^-10 s⁻¹. Its calculated uptake is at least tenfold faster on Cu(111) by all 3 methods."}, "run_times": {"about": "Measured hours of all the calculations that this pair draws on, most of which other records share. A card is a GPU.", "programs": ["dft", "dft", "PET-MAD-S 1.6.0", "dft-python", "simple-dftd3 1.7"], "r²SCAN+rVV10": {"core_hours": 1747.44}, "rev-vdW-DF2": {"core_hours": 74.34}, "optB88-vdW": {"core_hours": 62.95}, "HSE06-D3(BJ)": {"core_hours": 20.11}, "ωB97M-V": {"core_hours": 70.47, "card_hours": 0.01}, "searches, and other runs": {"core_hours": 305.45, "card_hours": 0.12}}}